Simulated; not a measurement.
{"formula": "Sr2CuO2Br", "space_group": "R-3m", "property": "point defect", "of": {"defect": "N on O's site"}, "method": {"name": "HSE06 supercell at one k-point, with the atoms held where r²SCAN left them after a search in PBEsol, and corrected for its size", "program": "VASP 6.6.1, with our DFT code for the band gap and the permittivities, and pydefect 0.10.1 for the correction"}, "notes": ["Charges from +1 to −1 were calculated, in a supercell of 48 atoms whose images lie 10.7 Å apart. There, at one mean-value k-point, away from Γ, VASP relaxed eight defect structures with PBEsol, and then, with r²SCAN, the best at each charge that the defect held. A relaxation stops, often at its first step in the second functional, once it is predicted to gain under 4 meV more in the first or 8 meV in the second, and that gain is counted. One that runs out of steps may have up to 50 meV left. The size correction (after Kumagai and Oba) uses a static permittivity of 7.4.", "Each charge's spin was chosen at a k-point that splits degenerate levels, and in PBEsol unless another came close there, so a higher one may be the true one. Only the nearest neighbours are listed, so longer bonds may be left out.", "The remaining notes are on the crystal's structure and ground state.", "r²SCAN puts Cu's and Ag's filled d levels too high, so such a compound's gap is typically 0.8 to 1.5 eV too narrow, and can close."], "caution": "Some of these results are doubtful; see the notes after them.", "structure": {"cell": {"a": 4.043, "c": 28.322}, "sites": [["Sr", "6c", 0, 0, 0.2475], ["Cu", "3a", 0, 0, 0], ["O", "6c", 0, 0, 0.0633], ["Br", "3b", 0, 0, 0.5]], "relaxed_in": "r²SCAN", "starting_structure": "a measured one from the Crystallography Open Database"}, "values": {"host_band_gap_eV": 4.18, "stable_charges": [1, 0, -1], "transition_levels": [{"charges": "+1/0", "above_valence_band_eV": 0.74, "below_conduction_band_eV": 3.44}, {"charges": "0/-1", "above_valence_band_eV": 2.34, "below_conduction_band_eV": 1.84}]}, "ground_state": {"method": "r²SCAN", "program": "our DFT code", "energy_above_hull_meV_per_atom": 0, "magnetic_order": "none"}, "notes_on_the_results": {"notes": ["VASP then ran HSE06 on four of the defect's structures and on the perfect cell, with the atoms held. Those are the states that were stable in r²SCAN or might become so, and the hybrid hasn't tested any other charge. The valence-band top is the perfect cell's highest level, moved by r²SCAN's step from its k-point to the true top, and the gap of 4.2 eV is HSE06's by our DFT code.", "As the Fermi level rises through the gap, the defect's charge goes from +1 to 0, then −1. (+1/0) lies 0.74 eV above the valence-band top and 3.44 eV below the conduction-band bottom. (0/−1) lies 2.34 eV above the valence-band top and 1.84 eV below the conduction-band bottom.", "Counting from the valence-band top, the study from r²SCAN's energies, in the same gap, has (+1/0) at 1.05 eV; (0/−1) at 2.38 eV.", "At a charge of −1, it has 1 Cu at 1.76 Å and 3 Sr at 2.42 Å, where O had 1 Cu at 1.79 Å and 3 Sr at 2.42 Å. At a charge of 0, with one unpaired electron and 88% of the atoms' spin on one N and one Cu, it has 1 Cu at 1.74 Å and 3 Sr at 2.46 to 2.52 Å, where O had 1 Cu at 1.79 Å and 3 Sr at 2.42 Å. At a charge of +1, with two unpaired electrons and 85% of the atoms' spin on one N and one Cu, it has 1 Cu at 1.72 Å and 3 Sr at 2.56 to 2.59 Å, where O had 1 Cu at 1.79 Å and 3 Sr at 2.42 Å.", "HSE06 often makes so wide a gap too narrow, by a few tenths of an eV or, in the widest, by over 2 eV, so levels may lie further from one edge or both than is given, and one just inside the true gap may be missed."], "on_the_method": {"known_error": "Only two deep acceptors' levels were checked, which were 0.06 and 0.13 eV deeper than measured."}}, "run_times": {"this_property": ["Our DFT code, r²SCAN single point (6 atoms, 100 k-points): 4 s on 4 vCPUs (AMD EPYC).", "Our DFT code, HSE06 single point with band energies (6 atoms, 100 k-points, bands at 1 k-point): 21 s on 16 vCPUs (AMD EPYC).", "Our DFT code, r²SCAN single point with band energies (6 atoms, 144 k-points, bands at 4 k-points): 4 s on 4 vCPUs (AMD EPYC).", "Our DFT code, r²SCAN DFPT Γ-point phonons, permittivity and Born charges with their ground state (6 atoms, 121 k-points, further k-points of its own for the field's response): 15 s on 16 vCPUs (AMD EPYC).", "pydefect, finite-size charge corrections, 15 runs: 2 to 3 s each on 4 vCPUs (AMD EPYC), summing to 40 s.", "Its runs, timed or not, include those on the perfect crystal, and the semilocal search for the defect's structures."]}}